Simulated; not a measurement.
{"formula": "CrIrCl6", "space_group": "C2", "property": "refractive index and optical absorption", "method": {"name": "r²SCAN+U+rVV10 by independent particles, moved to HSE06's gap, without excitons, local fields, phonons or spin–orbit coupling", "program": "dft", "known_error": "We have no test on magnets, and in our tests on 54 other crystals with direct gaps over 1.2 eV, it missed the refractive index measured below the gap by 3% on average."}, "notes": ["In a magnet one shift for all transitions is crude, and those within an ion's own shell, which colour many such crystals, are missing. Local fields would lower the index and the absorption most for light polarised perpendicular to its layers. In our tests on four layered semiconductors, that index less the one within the layers was 0.2 to 0.6 too high, so a large birefringence may be half the real one, and a small one many times too small or of the wrong sign. If p, d or f levels of Ir form a band edge, spin–orbit coupling mixes them, which can brighten a weak or forbidden transition, though not one that parity forbids.", "Spin–orbit coupling, which is left out, narrows the band gap by an estimated 0.13 eV, and may move the onsets by as much.", "The onsets share the error of HSE06's gap. In our tests on 44 magnetic insulators of 3d metals, HSE06 missed the measured gap, mostly an edge of absorption, by 0.7 eV on average, and was usually too wide.", "Coordinates of k are in the reciprocal axes of the conventional cell.", "The remaining notes are on the crystal's structure and ground state.", "In our tests on five chlorides and bromides, the gap in r²SCAN with a U was up to 1.5 eV too narrow.", "With spin–orbit coupling a gap in r²SCAN+U+rVV10 is usually too narrow, so it needn't be nearer the real one than the gap without.", "r²SCAN+U+rVV10 can choose the wrong magnetic order, or give one to a crystal that really has none."], "caution": "The crystal's structure or ground state is in some doubt; see the notes after the results.", "values": {"refractive_index_at_long_wavelengths": 2.11, "electronic_permittivity": 4.45, "refractive_index_at_589_nm": 2.2, "refractive_index_at_589_nm_by_polarisation": {"perpendicular to the ab plane": 2.09, "along b": 2.26, "along a": 2.26}, "birefringence_at_long_wavelengths": 0.127, "birefringence_at_589_nm": 0.163, "abbe_number": 13, "onset_of_direct_absorption_at_1_per_μm_eV": 2.95, "onset_above_band_gap_eV": 0.09, "onset_of_direct_absorption_at_10_per_μm_eV": 3.13, "direct_absorption_at_589_nm_per_μm": 0, "efficiency_of_an_ideal_solar_cell_0.5_μm_thick_by_direct_absorption_percent": 4.9}, "structure": {"cell": {"a": 5.96, "b": 10.318, "c": 6.052, "beta": 108.43}, "sites": [["Cr", "2a", 0, 0, 0], ["Ir", "2a", 0, 0.3332, 0], ["Cl", "4c", 0.2246, 0.1669, 0.2334], ["Cl", "4c", 0.2507, 0.341, 0.7684], ["Cl", "4c", 0.2518, 0.9919, 0.7685]], "relaxed_in": "r²SCAN+U+rVV10 (U = 1 eV on Cr)", "starting_structure": "a calculated one from the Open Quantum Materials Database"}, "ground_state": {"method": "r²SCAN+U+rVV10", "program": "dft", "energy_above_hull_meV_per_atom": 5, "magnetic_order": "ferromagnetic", "kind_of_order_is_decided_in_this_method": false}, "notes_on_the_results": {"notes": ["Every transition is moved up by 1.16 eV, which makes the least direct gap 2.93 eV, as in HSE06. The band gap in HSE06 is 2.86 eV, and without phonons nothing is absorbed between the two.", "The transition across r²SCAN+U+rVV10's least direct gap, at the zone-boundary point k = (0, 1, 0), is weak: its Kane energy 2|p|²/m is 0.09 eV, as a mean over polarisations. The first transition at that point whose mean Kane energy is 1 eV or more lies 2.45 eV higher.", "The polarisations' onsets lie close together: their spread, from where one reaches 1 per μm to where all do, is 0.05 eV.", "Up to 10 eV, the mean ε₂, smoothed by 0.1 eV, has 5 peaks, of which the lowest in energy and the most prominent are 1.6 at 3.2 eV, 4.9 at 5.7 eV, 6.4 at 6.4 eV and 3.7 at 7.7 eV.", "Sunlight (AM1.5G) offers 2.6 mA/cm² above the band gap of 2.86 eV, of which a film 500 nm thick on a mirror, with no reflection at its front, absorbs 2.1 by direct transitions. With only the radiative loss of a perfect absorber with that gap, a film's efficiency would be 4.9%.", "The remaining notes are on the crystal's structure and ground state.", "The magnetic order is undecided, since the lowest states are too close to rank with confidence.", "The gap depends on the order: in r²SCAN+U+rVV10 and on the same k-points, another state, with opposed spins and no net moment, has a gap that is 0.11 eV wider."]}, "run_times": {"this_property": ["HSE06 single point with band energies (8 atoms, 36 k-points, bands at 6 k-points, spin-polarised): 20 s on 16 vCPUs (Intel Xeon).", "r²SCAN+U+rVV10 single point with independent-particle optics (8 atoms, 240 k-points, 82 bands, k·p interpolation between the k-points, spin-polarised): 56 s on 16 vCPUs (Intel Xeon).", "r²SCAN+U+rVV10 single point with independent-particle optics (8 atoms, 240 k-points, 1 k-point for the optics, 24 empty bands, spin-polarised): 34 s on 16 vCPUs (Intel Xeon).", "Together these used 29 vCPU-minutes."]}}